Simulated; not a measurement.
{"formula": "In2O3", "space_group": "Ia-3", "property": "a dopant's or impurity's charge states, levels and formation energy", "of": {"defect": "interstitial Ni"}, "series": ["Guests between the atoms in In2O3 (Ia-3)", "Ni between the atoms in different crystals"], "results": {"r²SCAN": {"method": {"name": "r²SCAN supercell at one k-point, searched from several starting structures in PBEsol, corrected for its size, and set against HSE06's band edges, with the energies of the states that are stable or nearly so from a larger supercell of 160 atoms", "program": "VASP 6.6.1 for the supercells and the alignment of the band edges, and our DFT code for the host's permittivities, gap in HSE06 and competing phases, with our own scripts for the search, the relaxations and the size correction", "known_error": "As it's run here, against 10 measured levels of interstitials (all in Si or Ge), this method was 0.08 eV off on average, or 7% of the gap (18% at worst), where guessing mid-gap is 27% off. Any that it didn't find in the gap (2) count as at its edge. That passed our mark. The tests of the method as it's run here weren't blind: the calculation, and our rules for which values count, were refined after results on those cases had been seen, though nothing was fitted to them. Formation energies were checked only for 8 interstitial 3d metals in Si, and were 0.43 eV (16%) from measured ones on average, and mostly too low.", "formation_energies": "They are VASP's, all lowered by 0.14 eV, which is our DFT code's difference from it on single points at a charge of +2, each with its own elements. That is because VASP's PAW files here are lighter. At a charge of +4 the shifted energy still lies about 0.17 eV above our DFT code's."}, "values": {"host_band_gap_in_HSE06_eV": 2.6, "stable_charges": [4, 3, 2, 1], "further_charges_may_be_stable": true, "transition_levels": [{"charges": "+4/+3", "above_valence_band_eV": 0.18, "below_conduction_band_eV": 2.42}, {"charges": "+3/+2", "above_valence_band_eV": 0.22, "below_conduction_band_eV": 2.39}, {"charges": "+2/+1", "above_valence_band_eV": null, "below_conduction_band_eV": null}], "formation_energy_with_fermi_level_at_valence_band_top_eV": {"+4": -3.18, "+3": -3.0, "+2": -2.79, "+1": null}, "formation_energy_with_fermi_level_in_mid_gap_eV": -0.18, "growth_for_these_energies": {"favours_the_defect": "most", "chemical_potentials_from_elements_at_0_K_eV": {"Ni": 0.0}, "in_equilibrium_with": ["elemental Ni"]}, "unpaired_electrons": {"+4": 0, "+3": 1, "+2": 2}, "capture_of_a_carrier": {"charge_before": 3, "captures": "electron", "zero_phonon_line_eV": 2.39, "relaxation_energy_eV": 1.23, "mean_phonon_energy_meV": null, "huang_rhys_factor": null, "classical_barrier_to_nonradiative_capture_eV": null, "emission_peak_if_radiative_eV": 1.15, "emission_width_at_300_K_eV": 0.69}}, "bader_charges": {"method": "Bader's partition of r²SCAN's density in our DFT code, on VASP's structures and spins, in units of e. They are usually much smaller than formal charges.", "by_the_cell's_charge": {"+4": {"guest": 1.41, "nearest_neighbours": [{"element": "O", "count": 6, "mean_charge": -1.16, "in_the_perfect_crystal": -1.3}]}, "+3": {"guest": 1.26, "nearest_neighbours": [{"element": "O", "count": 6, "mean_charge": -1.22, "in_the_perfect_crystal": -1.3}]}, "+2": {"guest": 1.14, "nearest_neighbours": [{"element": "O", "count": 6, "mean_charge": -1.28, "in_the_perfect_crystal": -1.3}]}}}, "second_code": {"method": "Our DFT code repeated the stable states in r²SCAN as single points on VASP's structures and spins, with its own PAW files and its own energies of the elements. It then searched each for a lower electronic state, with the spin free and the atoms held. The structures, the band edges, any change in a larger supercell and any hydrogen-like estimate are taken from the first calculation, so those aren't checked.", "levels_above_valence_band": {"(+4/+3)": {"VASP_eV": 0.18, "dft_eV": 0.27, "difference_as_percent_of_the_gap": 3.3}, "(+3/+2)": {"VASP_eV": 0.22, "dft_eV": 0.3, "difference_as_percent_of_the_gap": 3.1}}, "formation_energy_from_the_elements_in_mid_gap": {"VASP_eV": -0.04, "dft_eV": -0.18}, "search_by_charge": {"+4": "It found no state more than 0.05 eV lower.", "+3": "It found no state more than 0.05 eV lower.", "+2": "It found no state more than 0.05 eV lower."}}, "g0w0": {"method": "Our DFT code ran G₀W₀ from r²SCAN, without spin–orbit coupling, on the host's own cell, with a k-mesh of 2×2×2, and on the defect's closed shells, with the supercell's 80 sites and one k-point. A closed shell's quasiparticle gives the level with the atoms held, and our own code corrects that for the cell's size, taking its charge as a point. VASP's energy of the relaxation that follows is added where an electron leaves, and subtracted where one arrives. A level that takes several electrons at once is the mean of its steps. These levels weren't converged in the cell's size or checked against measurements, and a d or f level can depend strongly on the functional from which G₀W₀ starts.", "host's_gap_eV": 2.88, "levels": {"(+4/+3)": {"r²SCAN's_level_as_percent_of_HSE06's_gap": 7, "G₀W₀'s_level_above_its_valence_band_eV": 0.18, "as_percent_of_its_gap": 6, "steps": [{"from_charge": 4, "to_charge": 3, "G₀W₀'s_level_with_the_atoms_held_eV": 1.26, "r²SCAN's_relaxation_energy_in_the_first_supercell_eV": 0.97, "change_in_a_larger_supercell_eV": -0.11}]}}}}, "HSE06": {"method": {"name": "HSE06 supercell at one k-point, with the atoms relaxed from where r²SCAN left them after a search in PBEsol, and also from where the other hybrid did, and corrected for its size, with r²SCAN's changes of energy in a larger supercell of 160 atoms", "program": "Our DFT code, after the semilocal runs in VASP 6.6.1, with our own scripts for the search, the relaxations and the size correction", "known_error": "As it's run here, against 9 measured levels of interstitials (all in Si or Ge), this method was 0.13 eV off on average, or 12% of the gap (28% at worst), where guessing mid-gap is 26% off. Any that it didn't find in the gap (2) count as at its edge. That missed our pass mark, since it lacked over a fifth of the levels. It gave no value for 1 more. The tests of the method as it's run here weren't blind: the calculation, and our rules for which values count, were refined after results on those cases had been seen, though nothing was fitted to them."}, "values": {"host_band_gap_eV": 2.61, "stable_charges": null, "transition_levels": [{"charges": "+3/+2", "above_valence_band_eV": 0.01, "below_conduction_band_eV": 2.6}, {"charges": "+2/+1", "above_valence_band_eV": null, "below_conduction_band_eV": null}, {"charges": "+1/0", "above_valence_band_eV": null, "below_conduction_band_eV": null}]}}, "DD-RSH-CAM": {"method": {"name": "DD-RSH-CAM supercell at one k-point, with the atoms relaxed from where r²SCAN left them after a search in PBEsol, and also from where the other hybrid did, and corrected for its size, with r²SCAN's changes of energy in a larger supercell of 160 atoms", "program": "Our DFT code, after the semilocal runs in VASP 6.6.1, with our own scripts for the search, the relaxations and the size correction", "known_error": "As it's run here, against 9 measured levels of interstitials (all in Si or Ge), this method was 0.23 eV off on average, or 20% of the gap (54% at worst), and mostly too high, where guessing mid-gap is 26% off. Any that it didn't find in the gap (2) count as at its edge. That missed our pass mark, since it lacked over a fifth of the levels. It gave no value for 1 more. The tests of the method as it's run here weren't blind: the calculation, and our rules for which values count, were refined after results on those cases had been seen, though nothing was fitted to them."}, "values": {"host_band_gap_eV": 3.68, "stable_charges": null, "transition_levels": [{"charges": "+3/+2", "above_valence_band_eV": 0.06, "below_conduction_band_eV": 3.62}, {"charges": "+2/+1", "above_valence_band_eV": null, "below_conduction_band_eV": null}, {"charges": "+1/0", "above_valence_band_eV": null, "below_conduction_band_eV": null}]}}}, "agreement": "This defect has no settled list of stable charges in HSE06 or DD-RSH-CAM, so the functionals aren't compared on those, or on whether it has donor or acceptor levels. The one level that can be compared is (+3/+2): r²SCAN, HSE06 and DD-RSH-CAM put it 8%, 0% and 2% of the way up their gaps, and differ by 8% of the gap. Levels that aren't settled in r²SCAN, HSE06 and DD-RSH-CAM are left out of this comparison, and may differ more. These results aren't independent: the hybrids start from r²SCAN's structures and spins, or from each other's, and try no other charge, and r²SCAN takes HSE06's band edges.", "formation_energy_from_the_elements_in_mid_gap": {"about": "The guest comes from its element at 0 K, and any atom that it replaces returns to its own, so no compound limits their chemical potentials. The Fermi level is in the middle of HSE06's gap, and each method has its own lowest charge there. The elements have r²SCAN's structures and magnetic orders in each method, but for weak moments and moves worth under 0.05 eV, and any change that r²SCAN found in a larger supercell is added in each. Unless it's noted otherwise, the r²SCAN and rev-vdW-DF2 values are VASP's, shifted by our DFT code's difference from it on single points in r²SCAN. The HSE06 value comes from the same code and supercells as its levels, with no dispersion forces. The rev-vdW-DF2 value comes from single points in VASP on r²SCAN's structures and spins, at each charge within 0.5 eV of the lowest in r²SCAN. HSE06's and rev-vdW-DF2's formation energies haven't been checked against measurements.", "r²SCAN": {"program": "VASP, shifted towards our DFT code", "charge": 2, "energy_eV": -0.18}, "HSE06": {"no_value": "It isn't settled in this method."}, "rev-vdW-DF2": {"program": "VASP, shifted towards our DFT code", "charge": 2, "energy_eV": 0.52}, "agreement": {"on_the_sign": "they disagree", "spread_eV": 0.7, "spread_as_percent_of_the_mean_size": 200}}, "explaining_quantities": {"about": "These are for the first supercell, and the charges that came out stable, except those whose energy is only an estimate. Each functional relaxes from the last one's structure, and stops once it's predicted to gain under 8 meV more (16 in r²SCAN, after its first step), so distances may be a few hundredths of an Å off its own minimum, or still the last one's. One k-point can split bonds that should be equal, by as much as 6% for a soft centre in a narrow gap, and so a splitting of that size doesn't show a real distortion. A guest's move off its site may be false too. Orbitals are Kohn–Sham ones at the supercell's one k-point, which misses the band edges, and count from that functional's own valence-band top with no correction for the cell's charge, so they aren't transition levels. The nearest atoms needn't all be bonded.", "host_band_edges_on_r²SCAN's_structure_with_the_mean_potentials_aligned": {"r²SCAN": {"valence_band_top_eV": 0.0, "conduction_band_bottom_eV": 1.66}, "HSE06": {"valence_band_top_eV": -0.75, "conduction_band_bottom_eV": 1.85}}, "host_static_permittivity_in_r²SCAN_principal_values": [10.5, 10.5, 10.5], "r²SCAN": {"moments_and_shares": "within VASP's atomic spheres", "by_charge": {"+4": {"nearest_atoms_Å": {"O": [1.93, 1.93, 1.93, 1.93, 1.93, 1.93]}, "largest_move_of_a_host_atom_Å": 0.38, "the_cell's_moment_μB": 0, "highest_filled_orbital": {"eV": -0.1, "percent_on_the_guest": 0}, "lowest_empty_orbital": {"eV": 1.11, "percent_on_the_guest": 53}}, "+3": {"nearest_atoms_Å": {"O": [1.93, 1.93, 1.99, 1.99, 2.17, 2.17]}, "largest_move_of_a_host_atom_Å": 0.37, "the_cell's_moment_μB": 1, "moment_on_the_guest_μB": 0.87, "highest_filled_orbital": {"eV": 0.0, "percent_on_the_guest": 26}, "lowest_empty_orbital": {"eV": 0.88, "percent_on_the_guest": 48}}, "+2": {"nearest_atoms_Å": {"O": [2.08, 2.08, 2.08, 2.27, 2.27, 2.29], "In": [2.57]}, "largest_move_of_a_host_atom_Å": 0.44, "the_cell's_moment_μB": 2, "moment_on_the_guest_μB": 1.57, "highest_filled_orbital": {"eV": -0.07, "percent_on_the_guest": 16}, "lowest_empty_orbital": {"eV": 2.39, "percent_on_the_guest": 2}}}}, "HSE06": {"moments_and_shares": "Hirshfeld's and Voronoi's, in our DFT code", "by_charge": {"+3": {"is_settled": false, "nearest_atoms_Å": {"O": [1.89, 1.89, 1.93, 1.93, 2.17, 2.17]}, "largest_move_of_a_host_atom_Å": 0.42, "the_cell's_moment_μB": 1, "moment_on_the_guest_μB": 0.9, "highest_filled_orbital": {"eV": -0.07, "percent_on_the_guest": 7}, "lowest_empty_orbital": {"eV": 2.51, "percent_on_the_guest": 44}}, "+2": {"is_settled": false, "nearest_atoms_Å": {"O": [2.08, 2.08, 2.08, 2.26, 2.27, 2.28], "In": [2.58]}, "largest_move_of_a_host_atom_Å": 0.44, "the_cell's_moment_μB": 2, "moment_on_the_guest_μB": 1.66, "highest_filled_orbital": {"eV": -0.13, "percent_on_the_guest": 1}, "lowest_empty_orbital": {"eV": 3.33, "percent_on_the_guest": 1}}}}, "DD-RSH-CAM": {"moments_and_shares": "Hirshfeld's and Voronoi's, in our DFT code", "by_charge": {"+3": {"is_settled": false, "nearest_atoms_Å": {"O": [1.93, 1.93, 1.98, 1.98, 2.16, 2.16]}, "largest_move_of_a_host_atom_Å": 0.37, "the_cell's_moment_μB": 1, "moment_on_the_guest_μB": 1.53, "highest_filled_orbital": {"eV": -0.1, "percent_on_the_guest": 1}, "lowest_empty_orbital": {"eV": 2.39, "percent_on_the_guest": 20}}, "+2": {"is_settled": false, "nearest_atoms_Å": {"O": [2.08, 2.08, 2.08, 2.26, 2.27, 2.28], "In": [2.58]}, "largest_move_of_a_host_atom_Å": 0.44, "the_cell's_moment_μB": 2, "moment_on_the_guest_μB": 1.8, "highest_filled_orbital": {"eV": -0.14, "percent_on_the_guest": 0}, "lowest_empty_orbital": {"eV": 4.43, "percent_on_the_guest": 1}}}}}, "structure": {"host": {"relaxed_in": "r²SCAN", "relaxed_by": "our DFT code", "cell": {"a": 10.157}, "sites": [["In", "8a", 0, 0, 0], ["In", "24d", 0.2839, 0, 0.25], ["O", "48e", 0.0954, 0.1401, 0.6322]], "starting_structure": "a measured one from the Crystallography Open Database"}, "defect_in_r²SCAN": {"supercell_vectors_Å": [[0.0, 0.0, -10.157], [0.0, 10.157, 0.0], [10.157, 0.0, 0.0]], "the_16_nearest_atoms_from_the_guest_by_charge_Å": {"+4": [["O", -1.33, -0.82, -1.12], ["O", 1.33, 0.82, 1.12], ["O", 1.12, -1.33, -0.82], ["O", 0.82, 1.12, -1.33], ["O", -0.82, -1.12, 1.33], ["O", -1.12, 1.33, 0.83], ["In", -0.26, -2.77, -0.02], ["In", 0.26, 2.77, 0.02], ["In", -0.02, 0.27, 2.76], ["In", 0.02, -0.27, -2.77], ["In", 2.77, 0.02, -0.27], ["In", -2.77, -0.02, 0.27], ["O", -3.6, 1.14, -1.25], ["O", 3.6, -1.14, 1.25], ["O", -1.14, 1.25, -3.6], ["O", 1.14, -1.25, 3.6]], "+3": [["O", -1.1, 1.34, 0.85], ["O", 1.1, -1.34, -0.85], ["O", 0.89, 1.14, -1.38], ["O", -0.89, -1.14, 1.38], ["O", -1.49, -1.02, -1.2], ["O", 1.49, 1.02, 1.2], ["In", 0.02, 0.31, 2.72], ["In", -0.02, -0.31, -2.72], ["In", 2.73, 0.05, -0.26], ["In", -2.73, -0.05, 0.26], ["In", -0.32, -2.74, -0.03], ["In", 0.31, 2.74, 0.03], ["O", -1.23, 3.56, -1.12], ["O", 1.23, -3.56, 1.12], ["O", -1.14, 1.23, -3.58], ["O", 1.14, -1.23, 3.58]], "+2": [["O", -2.07, 0.12, 0.09], ["O", 0.09, -2.07, 0.12], ["O", 0.13, 0.09, -2.08], ["O", 0.1, -0.23, 2.25], ["O", -0.23, 2.26, 0.09], ["O", 2.28, 0.09, -0.24], ["In", -1.48, -1.49, -1.49], ["In", -1.35, 1.43, 1.76], ["In", 1.77, -1.36, 1.42], ["In", 1.43, 1.76, -1.36], ["O", -2.7, -2.63, -0.25], ["O", -2.63, -0.24, -2.71], ["O", -0.24, -2.71, -2.64], ["O", 0.18, 2.51, 2.88], ["O", 2.89, 0.17, 2.51], ["O", 2.52, 2.88, 0.17]]}}}, "notes": {"on all the methods": ["Charges from +4 to 0 were calculated, in a supercell of 80 atoms whose images lie 10.2 Å apart. There, at one mean-value k-point, away from Γ, VASP relaxed 88 defect structures with PBEsol, and then, with r²SCAN, the best at each charge that the defect held. A relaxation stops, often at its first step in the second functional, once it is predicted to gain under 4 meV more in the first or 8 meV in the second (16 after its first step), and that gain is counted. One that runs out of steps may have up to 50 meV left. The size correction (after Kumagai and Oba) uses a static permittivity of 10.5. Of the structures in PBEsol, 48 began from random places, at charges of +4, +3, +2 and +1, and seven of these came to no usable end. Where PBEsol left other forms near the best there, the lowest few were relaxed in r²SCAN too. Last, nine in PBEsol began from the best structure of a nearby charge. That stage found no clearly lower state that is counted.", "Only its likeliest places and some random ones were calculated, so a lower one may have been missed.", "A guest that takes a host atom's site, and leaves that atom between the others, can count as this defect too, but the search often misses such forms. The values aren't compared with those of the two as separate defects, which may cost less.", "Only the nearest neighbours are listed, so longer bonds may be left out.", "Every value leaves out spin–orbit coupling, which in r²SCAN hardly changes the host's gap.", "The host was relaxed with its symmetry kept. On a coarser k-mesh that both codes took, VASP's gap with the supercell's PAW files differs from our DFT code's in HSE06 by +0.003 eV (+0.1%), and in DD-RSH-CAM by −0.003 eV (−0.1%).", "DD-RSH-CAM's share of exact exchange comes from the electronic permittivity in r²SCAN, and wasn't made self-consistent. Fitted to the screening in the random-phase approximation on r²SCAN's bands, its inverse range is 1.40 Å⁻¹.", "The search can still miss a lower structure. In 91 settled defects of a random sample, twelve further random starting structures at each charge that they held lowered the least energy at some Fermi level by over 0.1 eV in 11, in r²SCAN's first supercell. The median of those falls was 0.4 eV (17% of the gap), and the largest 1.9 eV. Counting unstable charges too, 27 of 424 states fell by over 0.1 eV. This record's values include no such further random structures.", "To scale any error here, 0.1 eV is 3.8% of this crystal's gap in HSE06. The tests and other runs of ours that the methods' notes cite mostly used earlier builds of the programs."], "on r²SCAN": ["Aligned by the mean electrostatic potential, HSE06's valence-band top lies 0.75 eV below r²SCAN's, and its conduction-band bottom 0.19 eV above r²SCAN's, whose gap is 1.66 eV with the supercell's settings. Unless it is said below, a deep level stays put while those edges move, so its depth changes by that edge's shift.", "With r²SCAN, VASP also relaxed the states that are stable or nearly so in a larger supercell, of 160 atoms whose images lie 14.4 Å apart, and corrected them likewise. That changed their energies by +0.21 eV at +4, +0.10 eV at +3, −0.15 eV at +2 and +0.02 eV at +1. The results include those changes, while the structures are the first cell's. Any other charge takes the change of the nearest one that was repeated. Counting from the valence-band top, the first cell alone gave (+4/+3) at 0.29 eV; (+3/+2) at 0.46 eV; (+2/+1) not settled; (+1/0) not settled. A still larger cell might move (+4/+3), (+3/+2) and the formation energy by up to as much again, either way.", "The level (+2/+1) isn't given: a further electron may well be held like the one before it, but this method can't show how deeply. It isn't known whether the defect can turn negative.", "At a charge of +2, with two unpaired electrons and 79% of the atoms' spin on one Ni, it has 6 O at 2.08 to 2.29 Å. At a charge of +3, with one unpaired electron and 71% of the atoms' spin on one Ni, it has 6 O at 1.93 to 2.17 Å. At a charge of +4, it has 6 O at 1.93 Å.", "At a charge of +3 the defect can capture an electron from the conduction-band bottom, which frees 2.39 eV. The atoms then rearrange, by 18.9 amu^½ Å in mass-weighted distance, and give 1.23 eV to phonons, so the emission peaks at 1.15 eV. That relaxation includes its change of +0.26 eV from the first supercell to the larger one in r²SCAN, since that cell changed the two charges' energies unequally. Of the first supercell's 0.97 eV, 0.15 eV is the correction for the cell's size, mostly for the ions' polarisation beyond it. The motion and its forces are only those within the cell. An atom moves by 1.5 Å or more, even to the nearest copy of the final structure. Any error in HSE06's gap passes into these energies. One pair of parabolas doesn't describe so long a move, so the phonons' energy, the Huang–Rhys factor and the barrier can't be trusted. This isn't the light of a transition within Ni's own d or f shells, which wasn't calculated. In our tests of an earlier version of this method in GaN, emission peaks were 0.15 to 0.9 eV too low, or 4 to 26% of its gap.", "Where Ni has a partly filled d or f shell, its levels are less sure, since r²SCAN misplaces such a shell. That near the valence-band top, and at so high a charge, (+4/+3) and (+3/+2) may not lie in the gap at all, given the error of the correction for the cell's size.", "These further numbers aren't settled. By r²SCAN's own states, at +4, +3, +2, +1 and 0, (+2/+1) lies 0.31 eV inside the conduction band, and (+1/0) lies 0.42 eV inside the conduction band.", "Whether a charge more negative than +1 is stable isn't known, since that turns on an energy that this method can't give.", "These numbers aren't settled, and are only for information. With the Fermi level at the valence-band top, the formation energy came out at −0.28 eV or less at a charge of +1 and 2.30 eV or less at 0. A bound isn't a run's energy, but that of the next charge with a weakly bound carrier added.", "With the Fermi level less than 1.39 eV above the valence-band top its energy is below zero, so it would form until it had pushed the Fermi level back.", "The size correction reaches 3.0 eV in the first supercell, so the energy at a charge of +4 and +3 is less sure. The level (+4/+3) lies inside r²SCAN's own valence band, and would leave the gap if it moved with that edge to HSE06's. The level (+3/+2) lies inside r²SCAN's own valence band, and would leave the gap if it moved with that edge to HSE06's. By this method, the last hole at a charge of +4 and +3 is bound hardly more deeply, if at all, than one that traps itself in the perfect crystal, which gains 0.34 eV with its self-interaction avoided. So it may belong or pass to the host, and those charges may not be stable. The charge +3 is stable by only 0.02 eV, which is within this method's error, so it may not be stable at all. HSE06 often makes so wide a gap too narrow, by a few tenths of an eV or, in the widest, by over 2 eV, so levels may lie further from one edge or both than is given, and one just inside the true gap may be missed. The edges' error also passes into the formation energies of charged states, and of those with a shallow or localised carrier.", "The chemical potentials rest on energies at 0 K in r²SCAN, by our DFT code, of the elements, the host and any competing phases, each relaxed within its symmetry and searched for lower magnetic states in small cells. Those phases were picked from lists of known and predicted crystals by earlier calculations and learned potentials' estimates, so one may have been missed. Unmeasured cells that seem to be only the host with a little of the guest weren't counted."], "on HSE06": ["Our DFT code then relaxed the perfect cell and six of the defect's structures in HSE06, on the same lattice. The perfect cell's atoms hardly moved. The valence-band top and the gap of 2.61 eV are HSE06's by our DFT code for the crystal's own cell, whose atoms were relaxed likewise, but on a k-mesh and with its symmetry kept. That hardly changed the gap.", "At each structure's end our DFT code searched for a lower electronic state, with the net spin free. The atoms were held in that search, so it can miss a state that is lower only once they have moved. At a charge of 0 it found a state 0.04 eV lower, with a net moment of 0.0 μB, which isn't counted, since a carrier is in a band or a wide orbital there, which gains too much by exchange with itself in so small a cell.", "At a charge of +4 the defect was also relaxed from the structure and spin that it has in DD-RSH-CAM, which gave the state that counts, whose gain on relaxing is from there.", "With r²SCAN, VASP also relaxed the states that are stable or nearly so in a larger supercell, of 160 atoms whose images lie 14.4 Å apart, and corrected them likewise. That changed their energies by +0.21 eV at +4, +0.10 eV at +3, −0.15 eV at +2 and +0.02 eV at +1. HSE06 wasn't run in that cell, and its energies at those charges are given the same changes. A still larger cell might move a level by up to as much again, either way. Any other charge takes the change of the nearest one that was repeated.", "As the Fermi level rises through the gap, the defect's charge seems to go from +3 to +2, then +1, then 0. (+3/+2) lies 0.01 eV above the valence-band top and 2.60 eV below the conduction-band bottom. (+2/+1) isn't settled: at a charge of +1, a further electron may well be held like the one before it, but this method can't show by how much. (+1/0) isn't settled: at a charge of +1, a further electron may well be held like the one before it, but this method can't show by how much. It isn't known whether the defect can turn negative.", "Counting from the valence-band top, the study from r²SCAN's energies, in the same gap, has (+4/+3) at 0.18 eV; (+3/+2) at 0.22 eV; (+2/+1) not settled; (+1/0) not settled. Not all of that study's levels are settled.", "At a charge of +2, with two unpaired electrons and 82% of the atoms' spin on one Ni, it has 6 O at 2.08 to 2.28 Å. At a charge of +3, with one unpaired electron and 73% of the atoms' spin on one Ni, it has 6 O at 1.89 to 2.17 Å.", "The defect's own relaxation in HSE06 gained 0.11 eV at +4, 0.08 eV at +3, 0.01 eV at +2, 0.02 eV at +1 and 0.04 eV at 0.", "Where Ni has a partly filled d or f shell, its levels are less sure, since its starting structures and spins come from semilocal functionals, and a hybrid too can misplace such a shell. That near the valence-band top, and at so high a charge, (+3/+2) may not lie in the gap at all, given the error of the correction for the cell's size.", "These further numbers aren't settled. By HSE06's own states, at +4, +3, +2, +1 and 0, (+2/+1) lies 0.32 eV inside the conduction band, and (+1/0) lies 0.76 eV inside the conduction band.", "In the study in r²SCAN, the last hole at a charge of +3 is bound hardly more deeply, if at all, than one that traps itself in the perfect crystal, which gains 0.34 eV with its self-interaction avoided. So it may belong or pass to the host, and that charge may not be stable. HSE06 often makes so wide a gap too narrow, by a few tenths of an eV or, in the widest, by over 2 eV, so levels may lie further from one edge or both than is given, and one just inside the true gap may be missed."], "on DD-RSH-CAM": ["Our DFT code then relaxed the perfect cell and six of the defect's structures in DD-RSH-CAM, on the same lattice. The perfect cell's atoms moved by up to 0.01 Å, which gained 0.03 eV, and the defect's structures were given the same moves beforehand. The valence-band top and the gap of 3.68 eV are DD-RSH-CAM's by our DFT code for the crystal's own cell, whose atoms were relaxed likewise, but on a k-mesh and with its symmetry kept. That hardly changed the gap. DD-RSH-CAM's share of exact exchange falls from 100% at short range to 23% at long range, which is the inverse of the crystal's electronic permittivity, and is half way between at 0.3 Å.", "At each structure's end our DFT code searched for a lower electronic state, with the net spin free. The atoms were held in that search, so it can miss a state that is lower only once they have moved. At a charge of +4 the state that counts is that search's, with opposed moments and no net spin, and lies 0.26 eV below the state with no net spin from which the search began, which is part of its gain on relaxing. At a charge of 0 it found a state 0.66 eV lower, with a net moment of 2.0 μB, which isn't counted, since a carrier is in a band or a wide orbital there, which gains too much by exchange with itself in so small a cell.", "At a charge of +4 the defect was also relaxed from the structure and spin that it has in HSE06, which gave no clearly lower state that it holds tightly.", "With r²SCAN, VASP also relaxed the states that are stable or nearly so in a larger supercell, of 160 atoms whose images lie 14.4 Å apart, and corrected them likewise. That changed their energies by +0.21 eV at +4, +0.10 eV at +3, −0.15 eV at +2 and +0.02 eV at +1. DD-RSH-CAM wasn't run in that cell, and its energies at those charges are given the same changes. A still larger cell might move a level by up to as much again, either way. Any other charge takes the change of the nearest one that was repeated.", "As the Fermi level rises through the gap, the defect's charge seems to go from +3 to +2, then +1, then 0. (+3/+2) lies 0.06 eV above the valence-band top and 3.62 eV below the conduction-band bottom. (+2/+1) isn't settled: at a charge of +1, a further electron may well be held like the one before it, but this method can't show by how much. (+1/0) isn't settled: at a charge of +1, a further electron may well be held like the one before it, but this method can't show by how much. It isn't known whether the defect can turn negative.", "Counting from the valence-band top, the study from r²SCAN's energies, in HSE06's gap of 2.6 eV, has (+4/+3) at 0.18 eV; (+3/+2) at 0.22 eV; (+2/+1) not settled; (+1/0) not settled. That puts (+4/+3) 2.42 eV and (+3/+2) 2.39 eV below HSE06's conduction-band bottom. Not all of that study's levels are settled.", "At a charge of +2, with two unpaired electrons and 89% of the atoms' spin on one Ni, it has 6 O at 2.08 to 2.28 Å. At a charge of +3, with one unpaired electron and 64% of the atoms' spin on one Ni, it has 6 O at 1.93 to 2.16 Å.", "The defect's own relaxation in DD-RSH-CAM gained 0.63 eV at +4, 0.07 eV at +3, 0.04 eV at +2, 0.07 eV at +1 and 0.19 eV at 0.", "Where Ni has a partly filled d or f shell, its levels are less sure, since its starting structures and spins come from semilocal functionals, and a hybrid too can misplace such a shell. That near the valence-band top, and at so high a charge, (+3/+2) may not lie in the gap at all, given the error of the correction for the cell's size.", "These further numbers aren't settled. By DD-RSH-CAM's own states, at +4, +3, +2, +1 and 0, (+1/0) lies 1.20 eV inside the conduction band, and (+2/+1) lies 1.25 eV inside the conduction band.", "In the study in r²SCAN, the last hole at a charge of +3 is bound hardly more deeply, if at all, than one that traps itself in the perfect crystal, which gains 0.34 eV with its self-interaction avoided. So it may belong or pass to the host, and that charge may not be stable. In our tests on oxides of Zn, Cd or main-group metals, DD-RSH-CAM's gap was usually wider than the measured one, in nine of them by 0.7 eV on average. So this gap may be too wide, and levels may lie nearer one edge or both than is given."]}, "run_times": ["HSE06 single point, with a search for lower states, in our DFT code (80 atoms): 14 s on one H100.", "HSE06 relaxation, with a search for lower states, in our DFT code (80 atoms): 13 s on one H200.", "HSE06 band edges of the host in our DFT code (40 atoms): 54 s on 16 vCPUs (AMD EPYC).", "HSE06 relaxation of the host's own cell in our DFT code (40 atoms): 105 s on 8 vCPUs (AMD EPYC).", "HSE06 band edges of the host in our DFT code (40 atoms): 225 s on 8 vCPUs (Intel Xeon).", "HSE06 relaxation, with a search for lower states, in our DFT code, 6 runs (81 atoms): 23 to 46 s each on one H100.", "DD-RSH-CAM single point, with a search for lower states, in our DFT code (80 atoms): 454 s on 8 vCPUs (AMD EPYC).", "DD-RSH-CAM relaxation, with a search for lower states, in our DFT code (80 atoms): 398 s on 8 vCPUs (AMD EPYC).", "DD-RSH-CAM band edges of the host in our DFT code (40 atoms): 102 s on 16 vCPUs (AMD EPYC).", "DD-RSH-CAM relaxation of the host's own cell in our DFT code (40 atoms): 226 s on 8 vCPUs (Intel Xeon).", "DD-RSH-CAM band edges of the host in our DFT code (40 atoms): 318 s on 8 vCPUs (AMD EPYC).", "DD-RSH-CAM relaxation, with a search for lower states, in our DFT code, 5 runs (81 atoms): 52 to 83 s each on one H100.", "DD-RSH-CAM relaxation, with a search for lower states, in our DFT code (81 atoms): 257 s on one H200.", "HSE06 single point of a reference in our DFT code (1 atoms): 104 s on 8 vCPUs (AMD EPYC).", "r²SCAN single point, with a search for lower states, in our DFT code, 4 runs (80 to 81 atoms): 42 to 108 s each on 8 vCPUs (AMD EPYC).", "r²SCAN single point of a reference in our DFT code (1 atoms): 5 s on 8 vCPUs (AMD EPYC).", "G₀W₀ of the host in our DFT code (40 atoms): 22 s on 16 vCPUs (AMD EPYC).", "G₀W₀ of a doped supercell in our DFT code (81 atoms): 93 s on 16 vCPUs (AMD EPYC)."]}